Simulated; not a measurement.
{"subject": "2H-MoSe₂ with N on 1.56% of the Se sites (5.0×10²⁰ cm⁻³)", "series": ["Dopants on 1.56% of the Se sites of 2H-MoSe₂ (5.0×10²⁰ cm⁻³)", "N on Se in 2H-MoSe₂"], "host": {"name": "2H-MoSe₂", "space_group": "P6_3/mmc", "conventional_vectors_ang": {"a": [3.305, 0.0, 0.0], "b": [-1.653, 2.863, 0.0], "c": [0.0, 0.0, 13.093]}, "about": "Its lattice was relaxed beforehand in our DFT code, with r²SCAN+rVV10. It's the bulk layered crystal, and not a monolayer. Where the cell has several layers, only one holds a dopant.", "conduction_edge_at": "0.54 of the way from Γ to K", "valence_edge_at": "Γ"}, "cell": {"about": "One neutral dopant in a periodic cell with the undoped lattice, so the dopants form an ordered array, all of them substitutional, with no pairs, clusters or compensating defects. It doesn't show whether so much can be dissolved, or how much of it would be active in a real sample. In particular, one neutral dopant can't form a negative DX centre by taking another's electron.", "formula": "Mo32Se63N", "nearest_dopants_apart_ang": 13.1, "vectors_ang": [[0.0, 0.0, -13.093], [6.611, -11.45, 0.0], [-13.221, 0.0, 0.0]]}, "structure": {"method": "r²SCAN+rVV10 in VASP 6.6.1 (our patched build), on a k-mesh of 3×3×3, through Γ, with our own optimiser. PBEsol first relaxed 6 starts with no symmetry in a cell of 72 atoms: the dopant on its site, with its neighbours moved out or in, with a bond broken in either of two ways, and shaken. r²SCAN+rVV10 then relaxed the lowest few there, each with the symmetry that it nearly had, and the best once more with no symmetry and a bond stretched. The lowest, and up to three others that might be lower at this concentration, were then relaxed in this cell. A form with less symmetry is taken only if it's lower by about 0.03 eV. In r²SCAN+rVV10, a dopant whose valence differs from the replaced atom's began with a moment, and unless one is given lost it, or was lower without it. A hybrid's own relaxation, which wasn't run, might trap a carrier that this leaves free.", "site": "Se site, beside 3 Mo", "point_group": "3m", "keeps_the_site's_symmetry": true, "dopant's_move_ang": 0.77, "bonds_ang": ["Mo 2.000", "Mo 2.000", "Mo 2.000"], "moment_bohr_magnetons": 0.81, "the_replaced_atom's_bonds_ang": ["Mo 2.530", "Mo 2.530", "Mo 2.530"], "atoms_near_the_dopant_ang": ["N 0.000 0.000 0.000", "Mo 1.531 -0.884 0.934", "Mo -1.531 -0.884 0.934", "Mo 0.000 1.768 0.934", "Se 0.000 0.000 2.782", "Se -3.234 -0.004 -0.758", "Se 3.234 -0.004 -0.758", "Se 1.620 -2.798 -0.758", "Se -1.620 -2.798 -0.758", "Se -1.613 2.803 -0.758", "Se 1.613 2.803 -0.758", "Mo 0.000 -3.812 0.887", "Mo -3.302 1.906 0.887", "Mo 3.302 1.906 0.887", "Se -3.297 -0.005 2.541", "Se 3.297 -0.005 2.541", "Se 1.653 -2.853 2.541", "Se -1.653 -2.853 2.541", "Se -1.644 2.858 2.541", "Se 1.644 2.858 2.541"]}, "lattice_strain": {"method": "r²SCAN+rVV10 in VASP 6.6.1 (our patched build): the doped cell's stress, less the undoped cell's and corrected for the plane waves' cutoff and the forces left on its atoms, over the host's stiffness. This is the strain that would free the cell, to first order, averaged over the dopant's orientations. It includes the free carriers' own effect. The bands below are at the undoped lattice, and the gap's further change is the undoped host's under this strain, in r²SCAN+rVV10.", "known_error": "Against measured lattices, for 17 dopants in Si, Ge, diamond, GaAs, GaSb and two oxides, the median error in the strain over the dopants' density was 0.25 Å³, or 9%, with every sign right, which passed our check. In those oxides, Nb's in SrTiO₃ was 1% too large, and Sn's in In₂O₃ 37% too small. It has no layered host.", "mean_linear_strain_percent": -0.146, "by_axis_percent": {"across c": -0.165, "along c": -0.106}, "linear_strain_over_the_dopants'_density_ang3": -2.89, "gap's_further_change_eV": -0.003}, "bands": {"method": "Each method is a self-consistent run in VASP 6.6.1 (our patched build) on the structure above, with a Gaussian smearing of 0.08 eV and no spin–orbit coupling. Our own script unfolds its orbitals by projecting them on the host's Bloch states. A doped cell's band edge is where most of the weight of the host's edge state has gone, so the dopant's own states may lie in the gap beyond it. Where the dopant splits degenerate states, an edge or valley is the mean of those that fold onto one k-point of the cell. Changes are from the same cell with no dopant, and an edge's own shift is against the mean potential at the cores of the host's atoms beyond the dopant's neighbours. A share on an atom is that of the weight within all the atoms' spheres. Carriers count as free where over half of their orbital (or 35%, if that gives a whole number of them) lies on the host's few states nearest the edge, or nearly all on its nearest dozen, and the edge itself holds some. Two filled orbitals that share one such state evenly count as one. The plane waves reach 430 eV, with the PAW files Mo_sv, N_GW and Se_GW. Levels are from the doped cell's valence edge, and their ranges are over the k-points that were run. The dopant's own are the states with over a quarter of their weight on it, within the energies that were looked at. For these levels, an edge that isn't well defined is taken as the undoped cell's, aligned by the potential at the cores, or, in a cell with no free carriers or partly filled band, as its lowest empty level, if that is higher.", "known_error": "Which of a dopant's carriers are bound, and its own levels, weren't checked against measurements, and one dopant in a cell can't be a mixture of charge states. Mo on 6.25% of In₂O₃'s In sites has no free electrons here in HSE06, though measured Mo-doped films have 2 to 5×10²⁰ cm⁻³. In our tests on F in ZnO and Al in Si, a cutoff of 620 eV with finer grids moved the meta-GGAs' change of gap, Fermi level and mass by at most 1%. For Al in 54 atoms of Si, a finer k-mesh moved HSE06's by 3%, 1% and under 1%. The array's shape matters. For 147 dopants in two shapes of cell, scaled to one concentration, r²SCAN's change of gap differed by a median of 0.012 eV (28% of it), and for one in ten by over 0.04 eV, or more than its own size.", "r²SCAN, a meta-GGA": {"k_mesh": "3×3×3, through Γ", "spin": "It was started with a moment, and the array's moments are all parallel. An edge's level is the two spins' mean.", "outcome": "The dopant mixes so strongly with the host's valence band that its holes are neither clearly free nor clearly bound, so they are given no number, Fermi level or mass.", "moment_bohr_magnetons": {"cell": 0.82, "in_the_dopant's_sphere": 0.14, "in_its_neighbours'": 0.04}, "undoped_gap_eV": 0.998, "conduction_edge": {"shift_eV": 0.05, "weight_kept_percent": 93, "on_the_dopant_percent": 0.2, "split_in_the_minority_spin_between": [{"shift_eV": 0.037, "weight_percent": 76}, {"shift_eV": 0.156, "weight_percent": 14}], "minority_spin_over_majority_eV": 0.014}, "valence_edge": {"note": "It isn't well defined, since the dopant spreads its weight over levels that lie well apart.", "split_in_the_minority_spin_between": [{"shift_eV": -0.358, "weight_percent": 31}, {"shift_eV": 0.231, "weight_percent": 66}]}, "next_valleys": [{"band": "conduction", "at": "0.25 of the way from K to H", "from_the_edge_when_undoped_eV": 0.179, "change_eV": -0.084}, {"band": "valence", "at": "K", "from_the_edge_when_undoped_eV": 0.322, "change_eV": null}], "impurity_bands_in_the_gap": [{"spin": "minority", "mean_eV": 0.15, "range_eV": [0.1, 0.23], "filled_percent": 9, "on_the_dopant_percent": 12, "on_its_neighbours_percent": 14, "can_hold_electrons": 1}], "energies_looked_at_eV": [-1.1, 2.2]}, "TASK, a meta-GGA made for band gaps": {"k_mesh": "3×3×3, through Γ", "spin": "It was started with a moment, and the array's moments are all parallel. An edge's level is the two spins' mean.", "outcome": "The dopant mixes so strongly with the host's valence band that its holes are neither clearly free nor clearly bound, so they are given no number, Fermi level or mass.", "moment_bohr_magnetons": {"cell": 0.82, "in_the_dopant's_sphere": 0.15, "in_its_neighbours'": 0.03}, "undoped_gap_eV": 1.223, "conduction_edge": {"shift_eV": 0.045, "weight_kept_percent": 93, "on_the_dopant_percent": 0.1, "split_in_the_minority_spin_between": [{"shift_eV": -0.01, "weight_percent": 17}, {"shift_eV": 0.051, "weight_percent": 61}, {"shift_eV": 0.129, "weight_percent": 15}], "minority_spin_over_majority_eV": 0.015}, "valence_edge": {"note": "It isn't well defined, since the dopant spreads its weight over levels that lie well apart.", "split_in_the_minority_spin_between": [{"shift_eV": -0.363, "weight_percent": 32}, {"shift_eV": 0.249, "weight_percent": 65}]}, "next_valleys": [{"band": "conduction", "at": "0.25 of the way from K to H", "from_the_edge_when_undoped_eV": 0.033, "change_eV": -0.08}, {"band": "valence", "at": "K", "from_the_edge_when_undoped_eV": 0.329, "change_eV": null}], "impurity_bands_in_the_gap": [{"spin": "minority", "mean_eV": 0.16, "range_eV": [0.11, 0.25], "filled_percent": 9, "on_the_dopant_percent": 11, "on_its_neighbours_percent": 15, "can_hold_electrons": 1}], "energies_looked_at_eV": [-1.1, 2.3]}, "LAK, a meta-GGA made for gaps and bonding": {"k_mesh": "3×3×3, through Γ", "spin": "It was started with a moment, and the array's moments are all parallel. An edge's level is the two spins' mean.", "outcome": "The dopant mixes so strongly with the host's valence band that its holes are neither clearly free nor clearly bound, so they are given no number, Fermi level or mass.", "moment_bohr_magnetons": {"cell": 0.9, "in_the_dopant's_sphere": 0.15, "in_its_neighbours'": 0.03}, "undoped_gap_eV": 1.063, "conduction_edge": {"shift_eV": 0.048, "weight_kept_percent": 93, "on_the_dopant_percent": 0.2, "split_in_the_minority_spin_between": [{"shift_eV": 0.038, "weight_percent": 77}, {"shift_eV": 0.157, "weight_percent": 14}], "minority_spin_over_majority_eV": 0.018}, "valence_edge": {"note": "It isn't well defined, since the dopant spreads its weight over levels that lie well apart.", "split_in_the_minority_spin_between": [{"shift_eV": -0.355, "weight_percent": 32}, {"shift_eV": 0.257, "weight_percent": 65}]}, "gap_between_the_cell's_filled_and_empty_bands_at_the_k_points_run_eV": 0.037, "next_valleys": [{"band": "conduction", "at": "0.25 of the way from K to H", "from_the_edge_when_undoped_eV": 0.172, "change_eV": -0.082}, {"band": "valence", "at": "K", "from_the_edge_when_undoped_eV": 0.313, "change_eV": null}], "impurity_bands_in_the_gap": [{"spin": "minority", "mean_eV": 0.18, "range_eV": [0.13, 0.26], "filled_percent": 5, "on_the_dopant_percent": 11, "on_its_neighbours_percent": 15, "can_hold_electrons": 1}], "energies_looked_at_eV": [-1.1, 2.2]}, "no_result": {"HSE06": "It wasn't run in this cell."}}, "run_times": ["PBEsol relaxation of a doped cell in VASP, 6 runs (72 atoms): 567 to 1,717 s each on 16 vCPUs (AMD EPYC).", "r²SCAN+rVV10 relaxation of a doped cell in VASP, 4 runs (72 to 96 atoms): 2,399 to 6,144 s each on 32 vCPUs (AMD EPYC, Intel Xeon).", "r²SCAN bands of the doped cell in VASP (96 atoms): 4,081 s on 32 vCPUs (AMD EPYC).", "r²SCAN bands of the undoped cell in VASP (96 atoms): 803 s on 32 vCPUs (AMD EPYC).", "TASK bands of the doped cell in VASP (96 atoms): 3,975 s on 32 vCPUs (AMD EPYC).", "TASK bands of the undoped cell in VASP (96 atoms): 1,295 s on 32 vCPUs (AMD EPYC).", "LAK bands of the doped cell in VASP (96 atoms): 4,276 s on 32 vCPUs (AMD EPYC).", "LAK bands of the undoped cell in VASP (96 atoms): 1,314 s on 32 vCPUs (Intel Xeon).", "r²SCAN+rVV10 stress of the doped cell in VASP (96 atoms): 4,951 s on 32 vCPUs (Intel Xeon).", "r²SCAN+rVV10 stress of the undoped cell in VASP (96 atoms): 1,429 s on 32 vCPUs (Intel Xeon)."]}